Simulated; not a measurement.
{"step": "NH3* + Cl* → NH2* + HCl*", "face": "IrSi(011)", "about": "Part of a network of reactions for the thermal atomic layer deposition of IrSi on itself. The slab was cut from the crystal at rev-vdW-DF2's lattice (a = 5.556, b = 3.295, c = 6.265 Å), and is 7.4 Å thick, with its lowest 50% of atoms held and Si outermost. In rev-vdW-DF2 it had the lowest surface energy, by only 1 to 3%, of 38 endings of 9 low-index faces that aren't polar, each in its smallest cell, at chemical potentials midway between those of the film's equilibria with its two neighbouring solids. In rev-vdW-DF2's tests of this slab with Cl, CO and an adatom, a finer k-mesh than the energies' moved an energy of adsorption by up to 0.03 eV (1.6%), and more held layers by 0.07 eV (4.1%), where the percentages are of those energies' mean size.", "method": "Plane-wave PAW DFT in our DFT code. rev-vdW-DF2 made the structures and vibrations, from starts that learned potentials proposed, and r²SCAN+rVV10, optB88-vdW and RPBE are single points on those structures. optB88-vdW is close kin to rev-vdW-DF2, so their agreement shows little, and RPBE has no dispersion, so it binds large fragments too weakly. A star marks what is adsorbed. Each fragment is alone in its cell on a clean face, where a film that grows is crowded and rough. Energies are electronic, with no zero-point energy unless they say so. The slab is Ir48Si48, with its lowest 48 atoms held, in a cell of 1.57 nm² by 22.5 Å, with a dipole correction. Its k-mesh is 2×2 shifted for structures and 2×2 shifted for energies, which are extrapolated from a Gaussian smearing of 0.2 eV. Each energy had a search for lower electronic states. rev-vdW-DF2's also tested for a magnet, and the other methods have spin only where it found one. Wavenumbers are with the slab held still, so by the reduced mass the stretch of a bond to one of its atoms is too low, by up to about half where that atom is much the lighter. Reactants and products are each at their lowest found, and apart, from runs that aren't among those timed here. Atoms count as bonded within 1.22 times the sum of their covalent radii plus 0.1 Å, and hollows of different stacking aren't told apart.", "search": "The learned potential PET-MAD began 18 scans and 40 guesses with the bonds half made, and refined the lowest, which it also tried at 24 other places. Another learned potential climbed from 32 copies of the lowest tops. DFT tried 2 of the lowest paths, and a lower one may exist. Moves between sites and conformers are taken to be faster than the step. One calculator jumped between all these structures, which is the likely cause of any warning on its trajectory's energy.", "known_errors": ["Against 15 barriers of small molecules on Ru, Rh, Ir and NiAl, derived from measurements (three are those of functionals that match molecular beams, one of them RPBE), the mean absolute error was 0.41 eV (46% of the mean size) in rev-vdW-DF2, 0.50 (55%) in r²SCAN+rVV10, 0.35 (39%) in optB88-vdW and 0.16 (18%) in RPBE. On average rev-vdW-DF2 put the 7 from the gas 0.56 eV (77%) too low, the 5 splittings on the surface 0.29 eV (31%) too low and the 3 recombinations 0.28 eV (22%) too high. In rev-vdW-DF2, 29 differences between them of over 0.2 eV (0.87 on average) were 58% off, and 86% had the right sign. So rev-vdW-DF2 missed our pass mark (0.2 eV and 25%, with differences under 50% off and 85% right in sign). RPBE met it. Trends between faces are barely tested. No measured case had a halogen, a precursor or a large ligand, or was on Mo or a silicide.", "A random 162 steps were searched again on PET-MAD alone, about three times as hard and from another seed. In rev-vdW-DF2 its top was over 0.1 eV lower (about 14% of a typical barrier) in 24, and that much higher in 11. Only 10 of the lower ones were converged saddles that lead to the products, and those were at most 0.5 eV lower.", "As a test of the program alone, VASP made r²SCAN+rVV10 single points on the same structures for 1099 steps of smaller fragments without spin. Its barriers differed from our DFT code's by a mean 0.004 eV (0.6% of their mean size), and by at most 0.03."], "outcome": "The top is a saddle that was converged on DFT's forces, with a negative curvature along its mode. DFT relaxations from its two sides gave the structures before and after it. Those could stop at 0.05 eV/Å, so either may be a shelf and no true minimum.", "top_above_the_reactants_eV": {"rev-vdW-DF2": 1.42, "r²SCAN+rVV10": 1.61, "optB88-vdW": 1.34, "RPBE": 1.35, "range": "0.27 eV, 19% of their mean size (0.27 eV without RPBE)"}, "reaction_energy_eV": {"rev-vdW-DF2": 1.37, "r²SCAN+rVV10": 1.56, "optB88-vdW": 1.29, "RPBE": 1.33, "range": "0.27 eV, 19% of their mean size (0.27 eV without RPBE)", "signs": "agree"}, "rates": {"about": "By transition-state theory, at kT/h over the highest in free energy of the top and the two sides, with no tunnelling, diffusion or count of equivalent paths. Where two fragments meet, a constant is per site, and is to be multiplied by both coverages. The adsorbate's atoms vibrate harmonically on a rigid slab, with imaginary modes and those under 50 cm⁻¹ raised to that, which understates the entropy of what is loosely bound.", "°C": [200, 300, 400], "forward": {"rev-vdW-DF2_zero_point_change_to_the_top_eV": -0.19, "rev-vdW-DF2_prefactor_over_the_top_at_300_°C_per_s": "5.1e+13", "log10_rate_constant_per_s": {"rev-vdW-DF2": [0.5, 2.9, 4.6], "r²SCAN+rVV10": [-1.5, 1.3, 3.2], "optB88-vdW": [1.3, 3.6, 5.2], "RPBE": [1.2, 3.5, 5.1], "range": [2.8, 2.3, 2.0], "range_without_RPBE": [2.8, 2.3, 2.0]}}, "backward": {"rev-vdW-DF2_zero_point_change_to_the_top_eV": 0.0, "rev-vdW-DF2_prefactor_over_the_top_at_300_°C_per_s": "8.2e+12", "log10_rate_constant_per_s": {"rev-vdW-DF2": [12.3, 12.4, 12.5], "r²SCAN+rVV10": [12.3, 12.5, 12.5], "optB88-vdW": [12.3, 12.5, 12.5], "RPBE": [12.6, 12.7, 12.8], "range": [0.3, 0.3, 0.3], "range_without_RPBE": [0.0, 0.1, 0.0]}}}, "in_rev-vdW-DF2": {"apart": {"NH3*": "N to 1 Si", "Cl*": "Cl to 1 Si", "HCl*": "no bond to the slab", "NH2*": "N to 1 Si"}, "along_the_path": {"before": {"eV_against_the_top_on_the_structures_mesh": -1.5, "parting_N1–H2_Å": 1.03, "forming_H2–Cl5_Å": 4.23, "bonded": "N to 1 Si; Cl to 1 Si"}, "top": {"eV_against_the_top_on_the_structures_mesh": 0.0, "parting_N1–H2_Å": 2.76, "forming_H2–Cl5_Å": 1.3, "bonded": "N to 1 Si"}, "after": {"eV_against_the_top_on_the_structures_mesh": -0.1, "parting_N1–H2_Å": 3.52, "forming_H2–Cl5_Å": 1.34, "bonded": "N to 1 Si"}}, "at_the_top": {"bonds_to_the_slab_Å": {"N1–Si(s)": [1.72]}, "own_bonds_Å": {"N1–H3": 1.02, "N1–H4": 1.02, "H2–Cl5": 1.3}, "bader_charge_e": -0.74, "bader_charges_e": {"N1": -1.48, "H2": 0.29, "H3": 0.38, "H4": 0.39, "Cl5": -0.32}, "work_function_eV": {"clean": 4.95, "with_it": 4.88}, "largest_move_of_a_slab_atom_Å": 0.21, "wavenumbers_cm-1": "256i 19 39 56 137 147 238 295 343 663 737 1503 2681 3447 3552", "structure_Å": "N1 0.00 0.00 1.91; H2 -2.56 1.02 1.93; H3 -0.40 -0.72 2.51; H4 0.41 0.77 2.44; Cl5 -3.04 1.63 2.99; Si(s) 0.15 -0.16 0.21"}}, "run_times": ["a search for a fragment's poses with the learned potential PET-MAD (100 atoms): 163 s on 16 vCPUs (AMD EPYC).", "a search for a step's saddles with the learned potential PET-MAD (101 atoms): 1,223 s on 16 vCPUs (AMD EPYC).", "rev-vdW-DF2 search for a saddle and its ends in our DFT code, with the learned potential PET-MAD choosing the steps, 2 runs (101 atoms): 621 to 1,207 s each on 16 vCPUs (AMD EPYC, Intel Xeon).", "rev-vdW-DF2 relaxation of a slab in our DFT code (96 atoms): 55 s on 16 vCPUs (AMD EPYC).", "rev-vdW-DF2 single point on a slab in our DFT code, with a search for lower electronic states, 3 runs (96 to 101 atoms): 24 to 241 s each on 16 vCPUs (AMD EPYC).", "r²SCAN+rVV10 single point on a slab in our DFT code, with a search for lower electronic states, 2 runs (96 to 101 atoms): 124 to 126 s each on 16 vCPUs (AMD EPYC).", "optB88-vdW single point on a slab in our DFT code, with a search for lower electronic states, 2 runs (96 to 101 atoms): 24 to 50 s each on 16 vCPUs (AMD EPYC, Intel Xeon).", "RPBE single point on a slab in our DFT code, with a search for lower electronic states, 2 runs (96 to 101 atoms): 22 to 32 s each on 16 vCPUs (AMD EPYC).", "searches for saddles and their ends with a learned potential, and not DFT (101 atoms): 21 s on one shared H100.", "rev-vdW-DF2 force constants of an adsorbate by finite differences in our DFT code (101 atoms): 602 s on 16 vCPUs (AMD EPYC)."]}